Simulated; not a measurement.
{"formula": "Na5TeO6", "space_group": "C2/m", "property": "relaxed structure and formation energy", "method": {"name": "r²SCAN", "program": "dft", "known_error": "On oxides and halides in our tests, it missed measured formation enthalpies by 0.07 eV per atom and volumes by 1% on average. Its competing phases and elements may have used any of our builds. Put on one zero, their energies agreed within 0.13 meV per atom in nine of ten, but about one magnetic run in fifty ended in another state."}, "notes": ["A learned potential took the relaxation's first steps, and DFT finished it. No distortion of lower symmetry was looked for, except any that an order of spins or orbitals brings, so the crystal may be unstable against one.", "The values with spin–orbit coupling rest on a further run, with no atom moved and the spins started along c. All the others leave it out.", "The hull is built from a list of measured and predicted phases of these elements, in the same method. Most of those were relaxed by a learned potential and then loosely by DFT, which in a few left the potential's cell as it was.", "The states at the Fermi level are averaged over about 0.1 eV.", "A label such as Na1 counts that element's sites, in the structure's order.", "The formation energy is relative to bcc Na, trigonal Te and O₂ molecules.", "Our list of phases has no other structure of this formula, so none was compared.", "Without a U, r²SCAN can turn an insulating oxide or halide with moments into a metal.", "r²SCAN can give a metal moments that are too large, or that the real one lacks, and can choose the wrong order."], "caution": "Some of these results are doubtful; see the notes after them.", "structure": {"cell": {"a": 5.742, "b": 9.836, "c": 5.643, "beta": 111.37}, "sites": [["Na", "2a", 0, 0, 0], ["Na", "4g", 0, 0.323, 0], ["Na", "4h", 0, 0.1687, 0.5], ["Te", "2d", 0, 0.5, 0.5], ["O", "4i", 0.2946, 0, 0.7063], ["O", "8j", 0.211, 0.3604, 0.7179]], "relaxed_in": "r²SCAN", "before_relaxation": {"source": "a calculated one from the Alexandria database", "space_group": "C2/m", "cell": {"a": 5.865, "b": 9.986, "c": 5.765, "beta": 111.44}, "sites": [["Na", "2a", 0, 0, 0], ["Na", "4g", 0, 0.329, 0], ["Na", "4h", 0, 0.167, 0.5], ["Te", "2d", 0, 0.5, 0.5], ["O", "4i", 0.2955, 0, 0.7026], ["O", "8j", 0.2097, 0.3605, 0.718]]}}, "values": {"formation_energy_eV_per_atom": -1.579, "energy_above_hull_meV_per_atom": 36, "cohesive_energy_eV_per_atom": 3.64, "band_gap_eV": 0.0, "states_at_fermi_level_per_eV_per_atom": 0.55, "unenhanced_sommerfeld_coefficient_mJ_per_K2_per_mol_of_atoms": 1.29, "density_g_per_cm3": 3.79, "volume_Å3_per_atom": 12.37, "magnetic_order": "ferromagnetic", "kind_of_order_is_decided_in_this_method": false, "net_moment_μB_per_formula_unit": 1.0, "formation_energy_with_spin_orbit_eV_per_atom": -1.573, "band_gap_with_spin_orbit_eV": 0.0, "states_at_fermi_level_with_spin_orbit_per_eV_per_atom": 0.55, "dimensions_of_bonding": 3, "is_polar": false, "nearest_neighbours_Å": {"Te–O": 1.94, "Na–O": 2.29}, "neighbours": {"Na1": "6 O (4 at 2.29 and 2 at 2.77 Å) [NaO₆ octahedron, uneven bonds, angles 74 to 106°]", "Na2": "6 O (2 at 2.35, 2 at 2.40 and 2 at 2.57 Å) [NaO₆ octahedron, angles 70 to 99°]", "Na3": "6 O (2 at 2.33, 2 at 2.35 and 2 at 2.42 Å) [NaO₆ octahedron, angles 70 to 100°]", "Te": "6 O at 1.94 Å [TeO₆ octahedron]", "O1": "1 Te at 1.94 Å and 5 Na (2 at 2.35, 2 at 2.40 and 1 at 2.77 Å)", "O2": "1 Te at 1.94 Å and 5 Na at 2.29 to 2.57 Å"}, "shortest_distances_of_other_pairs_Å": {"Na–Na": 3.18}, "lowest_mixture_of_other_formulas": [{"formula": "Na4TeO5", "space_group": "P-1", "share_of_atoms": 0.833, "formation_energy_eV_per_atom": -1.699, "structure_is_from": "the Materials Project"}, {"formula": "Na2O2", "space_group": "P-62m", "share_of_atoms": 0.167, "formation_energy_eV_per_atom": -1.196, "structure_is_from": "the Materials Project"}], "energy_above_that_mixture_meV_per_atom": 36}, "notes_on_the_results": {"notes": ["Through their 6 O, Na1 and Na2 each share edges with 10 Na and 2 Te, and corners with 4 Na (Na–O–Na 160 to 163°) and 2 Te. Through its 6 O, Na3 shares edges with 9 Na and 3 Te, and corners with 6 Na (Na–O–Na 160 to 163°). Through its 6 O, Te shares edges with 12 Na, and corners with 6 Na.", "The relaxed crystal is itself among the listed phases, one from Alexandria.", "The magnetic order is undecided, since the lowest states are too close to rank with confidence.", "Any gap is under 0.05 eV. Its Fermi level lies about 0.2 eV below a gap of about 3.2 eV, with 1 hole between them for every 12 atoms."]}, "run_times": {"relaxation_and_ground_state": ["The learned potential PET-MAD, first guess at the structure, which DFT may not use (12 atoms): 9 s on 4 vCPUs (AMD EPYC).", "r²SCAN single point, 2 runs (12 atoms): 18 s (192 k-points, light settings) and 20 s (4×4×4 k-mesh, spin-polarised) on 4 vCPUs (Intel Xeon).", "r²SCAN single point, 21 runs (spin-polarised): from 7 s (12 atoms, 192 k-points, light settings) to 97 s (48 atoms, 160 k-points) on 16 vCPUs, summing to 9.4 min.", "r²SCAN relaxation (12 atoms, 294 k-points, spin-polarised, 6 steps): 29 s on 16 vCPUs (Intel Xeon).", "r²SCAN single point with band energies, 2 runs (12 atoms, 640 k-points, spin-polarised): 22 s (bands at 10 k-points) and 33 s (bands at 454 k-points) on 16 vCPUs (Intel Xeon).", "r²SCAN single point with density of states (12 atoms, 5×5×5 k-mesh, 10×10×10 k-mesh for the density of states, spin-polarised): 19 s on 16 vCPUs (Intel Xeon).", "r²SCAN+SOC single point with density of states (12 atoms, 5×5×5 k-mesh, 10×10×10 k-mesh for the density of states): 49 s on 16 vCPUs (Intel Xeon).", "Together these used 3.2 vCPU-hours."]}}